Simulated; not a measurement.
{"formula": "Y11Nb3O24", "space_group": "P1", "property": "surface energy and band edges", "of": {"face": "(1 2 -1)", "terminations": ["O, with O at 0.08 Å, O at 0.18 Å and 5 O at 0.40 Å beneath it as cut", "5 O, with 4 O at 0.28 Å beneath it as cut"]}, "method": {"name": "r²SCAN on a slab, with HSE06 for the band edges that are marked so", "program": "dft", "known_error": "In our tests on ten faces, ionisation energies were on average 0.4 eV off in HSE06 and 0.8 in r²SCAN, and up to 1.1 and 1.7 too low (MgO), and seven faces' affinities 0.3 and 0.4 eV off on average, and up to 0.9 and 1.2; the surface energy is untested."}, "notes": ["The band edges are the crystal's own, and leave out the face's states in the gap, which either side may hold.", "The cut breaks 11.3 Y–O (2.16 to 2.58 Å) and 3.0 Nb–O (1.91 to 2.09 Å) bonds per nm², for the two new faces together.", "The slab's two sides differ, so its energy and stress are their means, and any pair of numbers is in the order of the terminations.", "The slab is bare and stoichiometric. A learned potential (PET-OMat) chose its cut and starting positions, from which r²SCAN relaxed it, with its middle held. A reconstruction may have been missed.", "The remaining notes are on the crystal's structure and ground state.", "In a wide-gap oxide of Ti, V, Nb, Ta, Mo or W, the gap in r²SCAN is typically 0 to 15% below the measured edge of absorption, by our tests."], "structure": {"cell": {"a": 8.298, "b": 8.341, "c": 8.4, "alpha": 70.84, "beta": 72.43, "gamma": 71.55}, "sites": [["Y", "1a", 0, 0, 0], ["Y", "1a", 0.0204, 0.8065, 0.6688], ["Y", "1a", 0.1928, 0.3597, 0.8846], ["Y", "1a", 0.2224, 0.1716, 0.547], ["Y", "1a", 0.3222, 0.9756, 0.2096], ["Y", "1a", 0.4964, 0.4984, 0.4829], ["Y", "1a", 0.5272, 0.3044, 0.1543], ["Y", "1a", 0.6888, 0.8657, 0.3792], ["Y", "1a", 0.715, 0.6658, 0.0452], ["Y", "1a", 0.8331, 0.4644, 0.6923], ["Y", "1a", 0.8868, 0.1964, 0.3512], ["Nb", "1a", 0.1001, 0.5956, 0.2815], ["Nb", "1a", 0.4001, 0.6835, 0.8271], ["Nb", "1a", 0.6059, 0.0815, 0.7666], ["O", "1a", 0.0108, 0.3782, 0.4073], ["O", "1a", 0.034, 0.2408, 0.7827], ["O", "1a", 0.0963, 0.1706, 0.1104], ["O", "1a", 0.1175, 0.0065, 0.4537], ["O", "1a", 0.1865, 0.802, 0.1727], ["O", "1a", 0.2107, 0.8894, 0.7831], ["O", "1a", 0.2713, 0.5255, 0.0262], ["O", "1a", 0.2862, 0.5992, 0.6936], ["O", "1a", 0.3163, 0.4416, 0.3597], ["O", "1a", 0.3969, 0.2278, 0.6747], ["O", "1a", 0.4436, 0.0749, 0.354], ["O", "1a", 0.4725, 0.1635, 0.9811], ["O", "1a", 0.5074, 0.8576, 0.8767], ["O", "1a", 0.5357, 0.7502, 0.2789], ["O", "1a", 0.5816, 0.6678, 0.6145], ["O", "1a", 0.6076, 0.5138, 0.9248], ["O", "1a", 0.6816, 0.417, 0.2542], ["O", "1a", 0.6988, 0.2913, 0.6364], ["O", "1a", 0.7441, 0.9874, 0.5636], ["O", "1a", 0.777, 0.0915, 0.1902], ["O", "1a", 0.8136, 0.9446, 0.8689], ["O", "1a", 0.9042, 0.7136, 0.1715], ["O", "1a", 0.9418, 0.5673, 0.8504], ["O", "1a", 0.9678, 0.6764, 0.486]], "relaxed_in": "r²SCAN", "starting_structure": "a guess, made by putting other elements into another crystal's structure, and relaxing or resizing it with learned potentials", "slab": {"atoms": 228, "thickness_A": 18.1, "surface_cell": {"a": 13.0, "b": 13.47, "gamma": 74.6}}}, "values": {"mean_surface_energy_J_per_m2": 0.97, "ionisation_energy_eV": [6.36, 6.3], "electron_affinity_eV": [2.63, 2.56], "ionisation_energy_hse06_eV": [7.09, 7.02], "electron_affinity_hse06_eV": [2.27, 2.2], "filled_surface_states_above_valence_top_eV": 0.44, "mean_tensile_surface_stress_averaged_over_directions_N_per_m": 2.4, "outer_atoms_move_out_from_slab_middle_A": [{"O": -0.17}, {"O": {"least": -0.49, "greatest": 0.06}}]}, "ground_state": {"method": "r²SCAN", "program": "dft", "energy_above_hull_meV_per_atom": 0, "magnetic_order": "none"}, "notes_on_the_results": {"notes": ["Relaxing forms new Nb–O bonds of 1.91 Å in place of severed ones."]}, "run_times": {"this_property": ["The learned potential PET-OMat, first guess at the structure, which DFT may not use (38 atoms): 13 s on 4 vCPUs (AMD EPYC).", "The learned potential PET-OMat, screening and relaxations of candidate slabs, 8 runs: from 10 s (at most 128 atoms) to 7.3 min (at most 128 atoms, 12 faces) on 16 vCPUs (AMD EPYC), summing to 26 min.", "r²SCAN single point, 25 runs: from 20 s (38 atoms, 32 k-points) to 10 min (114 atoms, 36 k-points, cell with vacuum) on 16 vCPUs, summing to 77 min.", "r²SCAN single point, 3 runs (228 atoms, cell with vacuum): from 12 min to 24 min (both of those: 20 k-points) on 32 vCPUs (Intel Xeon), summing to 51 min.", "r²SCAN relaxation in a fixed cell, 6 runs (4 k-points, cell with vacuum): from 1.8 min (152 atoms, 5 steps) to 10 min (228 atoms, 8 steps) on 16 vCPUs (Intel Xeon), summing to 36 min.", "r²SCAN single point with band energies, 4 runs: from 28 s (38 atoms, 3×3×3 k-mesh, bands at 1 k-point) to 14 min (228 atoms, 4 k-points, bands at 14 k-points, cell with vacuum) on 16 vCPUs (Intel Xeon), summing to 38 min.", "r²SCAN single point with band energies (38 atoms, 12 k-points, bands at 1 k-point): 35 s on 4 vCPUs (Intel Xeon).", "HSE06 single point with band energies (38 atoms, 12 k-points, bands at 7 k-points): 2.1 min on 16 vCPUs (AMD EPYC).", "HSE06 single point, 3 runs (152 atoms, 1 k-point, cell with vacuum): 2.2 to 2.6 min each on 16 vCPUs (Intel Xeon), summing to 7.2 min.", "Together these used 77 vCPU-hours.", "These runs were for 7 cuts of its faces together."]}}